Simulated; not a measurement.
{"formula": "Mg3HgS4", "space_group": "Pmn2_1", "property": "spontaneous polarisation and its reversal", "method": {"name": "r²SCAN, by the Berry phase along a path from a relaxed non-polar structure, at 0 K", "program": "The DFT code, with our own scripts for that structure, the path, the branch and the barrier", "known_error": "In our tests on 22 ferroelectric phases, the polarisation at 0 K was typically 28% from the one measured at finite temperature and usually too high, by half or more in all five with barriers under 5 meV per atom. At worst it was 6.6 times the measured one in SrBi₂Ta₂O₉ and 3.5 times in Sn₂P₂S₆, or 1.9 and 2.3 times other published values, which we took up only after seeing those misses. No measurement tests the barrier or the field."}, "notes": ["The polarisation is the change from the reference, a non-polar structure halfway to the reversed crystal, on the one branch that the Berry phase follows over 7 points of a path from there to the crystal, which are interpolated and not relaxed. It is the charge that this route carries, and one that moves other atoms, or turns whole molecules, can give another size or the opposite sign.", "The reference was relaxed with its symmetry held, and is given with its own axes, origin and order of sites.", "The shifts of the crystal's sites run from the reference to the crystal, and are measured from the mean of the S atoms.", "The reference is the top of the path. Another route could be easier.", "The ideal field comes from the path's steepest slope of the energy against the polarisation, with the whole crystal turning over at once. Real crystals switch at far lower fields, by moving the walls between domains, if they don't break down first.", "The tests that give the known error had no compound of Hg.", "The values leave out spin–orbit coupling.", "The remaining notes are on the crystal's structure and ground state.", "The gap in r²SCAN is typically 20 to 30% too narrow, by our tests."], "values": {"spontaneous_polarisation_μC_per_cm2": 55.0, "switching_barrier_upper_bound_meV_per_atom": 73.2, "polar_well_depth_upper_bound_meV_per_atom": 73.2, "ideal_switching_field_upper_bound_MV_per_cm": 25.4, "its_components_along_the_axes_μC_per_cm2": {"c": -55.0}, "quanta_between_branches_μC_per_cm2": {"c": 28.1}, "shifts_along_the_polarisation_Å": {"Mg1": 0.81, "Mg2": 0.8, "Hg": 0.82, "S1": -0.03, "S2": 0.11, "S3": -0.04}, "reference_band_gap_eV": 1.33, "reference_energy_above_the_crystal_meV_per_atom": 73.2, "reference_structure": {"space_group": "Pmmn", "origin_choice": 2, "cell": {"a": 5.478, "b": 8.654, "c": 7.5}, "sites": [["Mg", "2a", 0.25, 0.25, 0.1645], ["Mg", "4e", 0.25, 0.0008, 0.6674], ["Hg", "2b", 0.25, 0.75, 0.169], ["S", "2a", 0.25, 0.25, 0.8336], ["S", "2b", 0.25, 0.75, 0.8236], ["S", "4e", 0.25, 0.0094, 0.3388]]}}, "structure": {"cell": {"a": 8.113, "b": 7.028, "c": 6.586}, "sites": [["Mg", "2a", 0, 0.1688, 0], ["Mg", "4b", 0.2501, 0.6664, 0.0005], ["Hg", "2a", 0, 0.8333, 0.4975], ["S", "2a", 0, 0.1788, 0.6276], ["S", "2a", 0, 0.8354, 0.1065], ["S", "4b", 0.2414, 0.3391, 0.1281]], "relaxed_in": "r²SCAN", "starting_structure": "a calculated one from the Alexandria database"}, "ground_state": {"method": "r²SCAN", "program": "dft", "energy_above_hull_meV_per_atom": 29, "magnetic_order": "none"}, "notes_on_the_results": {"notes": ["The path has a gap at every point that was calculated."]}, "run_times": {"this_property": ["r²SCAN relaxation (16 atoms, 36 k-points, 13 steps): 71 s on 16 vCPUs (Intel Xeon).", "r²SCAN relaxation (16 atoms, 24 k-points, 2 steps): 15 s on 4 vCPUs (Intel Xeon).", "r²SCAN single point (16 atoms, 120 k-points): 19 s on 4 vCPUs (Intel Xeon).", "r²SCAN single point with band energies (16 atoms, 24 k-points, bands at 56 k-points): 8 s on 16 vCPUs (AMD EPYC).", "r²SCAN single point with band energies (16 atoms, 24 k-points, bands at 22 k-points): 16 s on 4 vCPUs (Intel Xeon).", "r²SCAN single point with Berry-phase polarisation, 7 runs (16 atoms, 120 k-points): 72 to 98 s each on 4 vCPUs (Intel Xeon), summing to 10 min.", "Together these used 66 vCPU-minutes."]}}